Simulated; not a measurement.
{"title": "A matched pair for the selective deposition of Mn: Mn(EtCp)₂, with aniline as the inhibitor, on Cu(111) and on SiO₂", "precursor": "Mn(EtCp)₂ [bis(ethylcyclopentadienyl)manganese]", "inhibitor": "aniline", "co-reactant": "H₂ [hydrogen]", "series": ["Selective deposition: each precursor, after aniline, on two surfaces. The first is bare Cu(111), and the second is amorphous SiO₂ with 4.1 OH per nm²"], "method": "Plane-wave PAW DFT, on periodic slabs. Learned potentials quenched any glass and proposed the poses and paths, and r²SCAN+rVV10 refined the lowest, so it gives the structures, bond lengths and charges. The other functionals' energies are single points on those structures, with hybrids only where the slab has a gap. A lower pose or path may exist, and only a few sorts of first reaction were searched. On a layer those were up to three sorts at what is left of the surface, and one attack on the inhibitor.", "known_errors": "Such calculations failed our test of whether they predict a measured selectivity. A kinetic rule, which we fixed beforehand, turned their energies into a call of growth on one surface, on the other, or with no selectivity. It was right for 22 of 50 published cases (44%), where always saying “no selectivity” is right for 25. Of the 25 selective cases it got 6 and had 3 backwards, and it called 9 of the other 25 selective. Where all the functionals agreed it was right for 19 of 38. On 24 further cases it got 11, as does that same guess. This tests the slabs, the energies and that rule together, and says nothing of any one energy's accuracy. The simpler comparisons of rates that are given here weren't tested themselves, and neither they nor the methods' agreement should be read as a forecast of whether or where a film grows. Each surface is one small, ideal patch, which is taken to stay as it is. A rate is that of the most reactive site that was found, however scarce, so a face with few such sites can seem as reactive as one with many. Steps, grain boundaries, dirt, later reactions, the precursor's decomposition in the gas and the growth of nuclei are left out, so a ratio of first steps' rates isn't a film's selectivity. This method's transition states missed our check against measurements: r²SCAN+rVV10 put 18 of 19, mostly of small molecules on silicon and metals, lower against the gas than experiments do, and was off by 0.38 eV on average (76% of their mean size, or 3.7 decades in a rate at 250 °C), and rev-vdW-DF2 by 0.30 eV (59%). A second check judged r²SCAN+rVV10's mean errors by pass marks that we fixed beforehand. Its measurements are mostly of small molecules, and its desorptions mostly of weakly bound ones, near 200 K. The 55 free-energy barriers to desorption from metals were 22% off, mostly too high, which passes, but is no better than guessing one value for all (rev-vdW-DF2 was 30% off, mostly too low, and misses). Without Au and Ag r²SCAN+rVV10's error is 32%, which would miss. The 31 on bare oxides and graphite were 18% off, which passes (rev-vdW-DF2 was 29% off, and misses). The 20 prefactors of desorption were 1.5 decades off, mostly too high, which only just passes, but is no better than guessing one value for all. The 16 free-energy barriers to a first reaction on metals were 26% off, mostly too low, which misses (rev-vdW-DF2 was 26% off, mostly too low, and misses). The 14 free-energy barriers to a layer's decomposition on metals were 51% off, mostly too high, which misses, and is no better than guessing one value for all (rev-vdW-DF2 was 50% off, and misses). The worst was four times too high, in a perfect layer that left its fragments no free site, and 3 more layers gave no value. The 10 chances that a precursor reacts at a collision were 4.2 decades off, too high in 8, which misses, and is no better than guessing one value for all (rev-vdW-DF2 was 4.0 decades off, too high in 8, and misses). About half of those references are our estimates from the dose that saturates a face, whereas the calculation is for its best site. The 12 chances that H₂ or CH₄ reacts at a collision with a metal were 1.6 decades off, too high in 12, which passes (rev-vdW-DF2 was 1.0 decades off, too high in 10, and passes). The 43 full layers' densities were 27% off, which misses. On metals the outcome was right for 42 of 43 molecules that react on heating, and 18 of 27 that leave whole, which misses. Another 5 of its slowest cases hadn't ended. No rate was checked for a precursor of Mo, Ru or Hf, on a native oxide, or for any precursor on a layer. The SiO₂ slab isn't in its lowest form. The values here count from the slab as it was prepared, unless they say otherwise.", "definitions": "Energies are electronic ones, in eV, with no zero-point term. A binding energy, a top and a reaction energy count from the surface and the molecule apart, and are negative where they lie lower. A reaction's top is its highest saddle, or what stands in for one, and its products may lie higher still. Its barrier is that top above the whole molecule's bound state, as it's given. No barrier was searched between that state and the gas or a path's start, so the desorption barrier is taken as the binding's size. A reaction's values are those of the site where its path was followed, and its product may lie lower at another. A table of the fastest reaction's rates takes each method's own fastest at each temperature. But on a layer each reaction's way in from the gas was followed too, and gives the top where it's the harder step. A layer's loss counts from the intact layer, with any co-reactant apart. It's that of one of the better-held molecules, so a weaker one may go sooner, and the last ones later. A method that has no value for it is given r²SCAN+rVV10's in the fates. Those and the uptakes are a freshly dosed layer's, before any co-reactant. A star marks what is bound to the surface, and ·H a molecule or ligand that has taken up a hydrogen.", "rates": {"about": "Rates are by transition-state theory, from each named method's energies on r²SCAN+rVV10's structures, with a value for each temperature. The spread is the range of the methods' logarithms. rev-vdW-DF2 and optB88-vdW are close kin, so their agreement shows little. Gases are ideal, with their translation, rigid rotation, symmetry number and spin. Calculated vibrations are r²SCAN+rVV10's harmonic ones, of the whole molecule and of the surface's light atoms that it engages. A small imaginary one counts as real, and any under 50 cm⁻¹ is raised to that. Estimated vibrations come from a rule of ours, which turns a gas's rigid motions into soft vibrations and is fitted to calculated ones, so their prefactors are only typical ones. On 919 calculated states, most of them outside that fit, it misses the free energy's thermal part by 12% on average (about 13-fold in a rate at 280 °C), and by far more with bulky ligands, so it's shifted to match a like calculated state where there is one. For a bulky precursor that is bonded or reacting on an insulator's layer, that shift instead comes from fits of ours to how tightly its structure is held, made on about 4,000 calculated states. With each face left out in turn, they miss those states' thermal part by 5% on average (about threefold in a rate at 250 °C). They're less sure in the most crowded states, and at a top that is no saddle. On a conductor's layer the same fits are used, and are less sure, since they were made on insulators. They're corrected there by half of their mean miss on the clean face, for that precursor or else for others. Every site is taken to cover 0.2 nm², to match the calculated one, to ignore its neighbours and to trap each molecule that strikes it while it's empty. Desorption follows from that by detailed balance. “At once” marks a constant over kT/h, about 10¹³ s⁻¹, where this theory fails and no spread is given. A reaction's rate is how fast an unreacted site is converted for good, if that were its only reaction. A product can fall back until its by-product leaves, or until a further step uses it up, which is assumed to take a second. Only the time that a site spends unreacted is counted, so a rate can exceed that step's. A layer's group that leaves as a molecule counts as lost only once it's in the gas. An H atom that splits off an arriving molecule on a metal is assumed not to return. The rate includes the wait for a molecule, so it can't exceed the collisions, and methods that all reach that limit may still differ on the barrier. Tunnelling, other conformers and a weakly bound molecule's free gliding are left out, so the spread isn't the whole error. These are single steps on an ideal face, and not rates of growth.", "celsius": [150, 250, 350], "pressures_Pa": {"precursor": 10, "inhibitor": 100, "co-reactant": 100}}, "surfaces": {"Cu(111)": {"is": "bare Cu(111)", "work_function_eV": {"r²SCAN+rVV10": 4.93}}, "SiO₂": {"is": "amorphous SiO₂ with 4.1 OH per nm²", "note": "This is one patch of 1.5 nm² of one glass, whose sites differ from each other and from other patches'. It has strained small rings, and hollows about 5 Å deep.", "slab's_band_edges_from_the_vacuum_eV": {"r²SCAN+rVV10": {"highest_filled": -8.15, "lowest_empty": -1.93}, "HSE06-D3(BJ)": {"highest_filled": -9.09, "lowest_empty": -1.75}}}}, "inhibitor_on_the_clean_surfaces": {"Cu(111)": {"cell": "0.88 nm², 64 atoms before the gas, 4×4 k-points and 510 eV", "whole_molecule": {"shortest_distances_Å": {"its N to the face's Cu": 2.21}, "bader_charge_of_the_bound_molecule_e": 0.06, "binding_energy_eV": {"r²SCAN+rVV10": -1.18, "rev-vdW-DF2": -0.86, "optB88-vdW": -0.96, "spread": "0.32 eV (27%)"}, "vibrations": "calculated", "desorption": {"log10_prefactor_per_second_at_250_C": 17.2, "log10_rate_constant_per_second": {"r²SCAN+rVV10": [4.3, 6.8, 8.4], "rev-vdW-DF2": [8.1, 9.8, 11.0], "optB88-vdW": [6.9, 8.9, 10.2], "spread": [3.8, 3.0, 2.6]}}}, "fastest_reaction_by_r²SCAN+rVV10_at_250_C": {"equation": "aniline → NHPh* + H*, by N–H scission", "doubts": ["Some of these results are doubtful; see the notes after them."], "sort": "scission of its N–H bond", "lengths_at_its_top_Å": {"N–H, parting": 1.62}, "bader_charge_of_the_gas's_atoms_at_its_end_e": -0.78, "vibrations": "calculated", "log10_prefactor_per_second_at_250_C": 12.5, "notes_on_the_results": {"doubts": ["By r²SCAN+rVV10 at 250 °C its H could return within a second, so its rate holds only if that H is carried off.", "Its reaction energy is that of a lower form of the product, to which no way was calculated."]}}, "other_reactions": [{"equation": "aniline → C₆H₆N* + H*, by C–H scission"}]}, "SiO₂": {"cell": "1.45 nm², 101 atoms before the gas, 1×1 k-points and 540 eV", "whole_molecule": {"shortest_distances_Å": {"its N to the face's H": 1.73}, "bader_charge_of_the_bound_molecule_e": 0.11, "binding_energy_eV": {"r²SCAN+rVV10": -1.13, "rev-vdW-DF2": -1.03, "optB88-vdW": -1.3, "HSE06-D3(BJ)": -1.16, "ωB97M-V": -1.17, "spread": "0.27 eV (24%)"}, "vibrations": "calculated", "desorption": {"log10_prefactor_per_second_at_250_C": 17.4, "log10_rate_constant_per_second": {"r²SCAN+rVV10": [5.1, 7.5, 9.0], "rev-vdW-DF2": [6.3, 8.5, 9.9], "optB88-vdW": [3.1, 5.8, 7.7], "HSE06-D3(BJ)": [4.7, 7.2, 8.8], "ωB97M-V": [4.7, 7.1, 8.7], "spread": [3.2, 2.7]}}}, "fastest_reaction_by_r²SCAN+rVV10_at_250_C": {"equation": "OH* + aniline → NHPh* + H₂O", "doubts": ["Some of these results are doubtful; see the notes after them."], "sort": "condensation of its N–H with the face's O–H group", "lengths_at_its_top_Å": {"N–H, parting": 1.34, "O–H, parting": 1.34, "Si–N, forming": 1.85, "H–O, forming": 1.18}, "desorption_barrier_of_the_by_product_eV": {"r²SCAN+rVV10": 0.5, "rev-vdW-DF2": 0.38, "optB88-vdW": 0.46, "HSE06-D3(BJ)": 0.39, "ωB97M-V": 0.47, "spread": "0.12 eV (24%)"}, "vibrations": "calculated", "log10_prefactor_per_second_at_250_C": 11.8, "notes_on_the_results": {"doubts": ["An approximate top stands in for its transition state, so its rate is rough.", "Its top is a saddle that a separate search of ours found, and wasn't converged again here."]}}, "other_reactions": [{"equation": "aniline → NHPh* + H*, by N–H scission, opening one of the face's Si–O bonds", "r²SCAN+rVV10": {"reaction_energy_eV": -0.46}, "notes_on_the_results": {"doubts": ["At 250 °C its product mostly falls back."]}}]}}, "inhibitor_layers": {"Cu(111)": {"form": "a layer of C₆H₆N from aniline, held by N–Cu bonds (aniline → C₆H₆N* + ½ H₂)", "bonds_to_the_face": {"N–Cu": {"for_each_molecule": 2.0, "mean_Å": 2.04}}, "share_of_the_face_hidden_from_above": 1.0, "widest_opening_from_above_Å": 0.1, "energy_of_adding_the_first_eV": {"r²SCAN+rVV10": -0.46, "rev-vdW-DF2": -0.1, "optB88-vdW": -0.18, "spread": "0.36 eV (78%)"}, "notes_on_the_results": {"doubts": ["At 200 °C, with the inhibitor at 100 Pa and what it gives off at 0.1 Pa, this layer's free energy is about 1.2 eV a cell above that of the clean face, by r²SCAN+rVV10 and a lone molecule's thermal terms. So it would fill only with more of the inhibitor, or less of that gas."]}}, "SiO₂": {"form": "a layer of C₆H₆N from aniline, held by N–Si bonds, in place of some of the face's OH (aniline + OH* → C₆H₆N* + H₂O)", "molecules_in_the_cell": 5, "bonds_to_the_face": {"N–Si": {"mean_Å": 1.7}}, "hydrogen_bonds": {"the face's O–H to its N": {"for_each_molecule": 0.2, "mean_Å": 1.78}, "its N–H to the face's O": {"for_each_molecule": 0.2, "mean_Å": 2.17}}, "share_of_the_face_hidden_from_above": 0.81, "widest_opening_from_above_Å": 3.2, "widest_opening_with_one_missing_Å": 4.3, "energy_of_adding_the_first_eV": {"r²SCAN+rVV10": 0.11, "rev-vdW-DF2": 0.12, "optB88-vdW": -0.07, "HSE06-D3(BJ)": -0.05, "ωB97M-V": 0.0, "spread": "0.19 eV (173%)"}, "notes_on_the_results": {"doubts": ["By r²SCAN+rVV10 this form wouldn't be taken up in 100 s at 100 Pa and then stay for a second, between 100 and 300 °C, so the layer may not form.", "At 200 °C, with the inhibitor at 100 Pa and what it gives off at 0.1 Pa, this layer's free energy is about 0.4 eV a cell above that of a layer of 1 molecule, by r²SCAN+rVV10 and a lone molecule's thermal terms. So it would fill only with more of the inhibitor, or less of that gas."]}}}, "precursor_on_a_full_layer": {"SiO₂": "It wasn't calculated, since this layer isn't shown to stay at any of these temperatures, by any of the methods."}, "precursor_on_a_layer_with_one_molecule_missing": {"SiO₂": "It wasn't calculated, since this layer isn't shown to stay at any of these temperatures, by any of the methods."}}